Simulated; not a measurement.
{"series": "Guests making the same hops into vacancies of amorphous W₂N, in which only the guest changes", "guest": "Ir", "host": "amorphous W₂N", "what": "One Ir atom on a site of W, hopping into a vacancy of that site's element beside it. A real glass needn't diffuse by vacancies, which can close up, above all when it's warm.", "method": "Plane-wave PAW DFT in our DFT code, in neutral cells at the host's own lattice, with a Gaussian smearing of 0.1 eV and no vibrational terms. r²SCAN relaxed the atoms to about 0.025 eV/Å, and ran climbing-image elastic bands to 0.06, at the one k-point (¼, ¼, ¼) and without the program's default test that a top has only one unstable direction. Its energies are single points with a search for lower electronic states, on a shifted 2×2×2 mesh, with a smooth cutoff centred on 570 eV, and are extrapolated to no smearing. PBEsol and RPBE have the same structures, scaled to the host's volume in that functional, with no relaxation or search of their own, so a very low barrier can come out negative. They start from r²SCAN's state, or for a foreign guest from V to Ni afresh, with a moment on it.", "search": "The learned potential PET-MAD-S 1.6 tried 24 random vacancies, each with up to three of its nearest like atoms. 23 stayed open at both ends of a hop with a barrier, and each took its easiest such hop. r²SCAN ran 12 of them for the host's own atom, and these are among those that it confirmed. So they aren't a fair sample of all its sites, and probably favour that atom over a guest. A guest starts from that atom's band. The potential also relaxed three bowed paths for it, and r²SCAN ran the lowest that went another way, if that was about as low. Other neighbours' hops, and the vacancy's way back round the guest, weren't tried.", "definitions": "The substitution energy is that of exchanging a host atom for the guest, with both elements as reservoirs. It and the binding count from any lower state to which the host relaxed once its atom was put back (host_settled_by_eV). A vacancy's formation energy is against its own element too. The binding is positive where the guest makes the vacancy cheaper to form. The barrier is the path's top over its start. The activation over the host's own atom is the guest's barrier, less that atom's on the same hop and less the binding. An element's reference is its crystal, relaxed in each functional: face-centred cubic Ir; body-centred cubic W. A rate is (kT/h) exp(−barrier/kT), with that prefactor assumed, for a guest that is already at the start. It ignores the hop back, and so is no rate of diffusion. Neighbours lie within 0.45 Å of the sum of the two covalent radii. Charges and volumes are Bader's, and are null where the program warned of unstable basins at or beside the guest, and for Be, whose charges proved erratic. Moments are Hirshfeld's, and in a host that is otherwise no magnet a small one on the cell alone may be an artefact. atoms_near lists those within 3.6 Å of the guest, by their x, y and z from it in Å. band is at the one k-point, and gives each image's distance of the guest from its start in Å, and its energy in eV. Of the other bands, an unfinished one was usually stopped as too high, so its top is no saddle, and one to no well ends under 0.05 eV below its top. band's_warnings are the program's own codes. estimated_change_at_a_relaxed_volume_eV comes from the pressures and the bulk modulus, and isn't included in any value.", "lab_check": "This sort of host hasn't been checked. In metallic glasses, changes between guests in the main method's mean activation over the host's own atom missed those in measured activation energies of diffusion by 105% of their size.", "known_errors": "Sites differ, and one guest's barriers in one host scatter by a median 60% of their mean. A missed path leaves a barrier too high. Twice as many bowed paths from another seed moved 48 barriers by a mean of 0.000 eV (0.0% of their mean size). Going from the one k-point to the mesh moved 1309 barriers of voids and vacancies by a mean of 0.05 eV (5% of their mean size), and a 3×3×3 mesh then moved 16 voids' barriers by a mean of 0.02 eV (1% of their mean size). VASP's r²SCAN, on the same structures, differed from 23 barriers by a mean of 0.005 eV (0.5% of their mean size). The test of a top's order left 13 voids' barriers unchanged, 12 of them in metallic glasses. Three more, in trial cells of nitrides, gave no comparison, as the repeat found a lower start. No larger cell was tried.", "the_host": {"cells": "3 periodic cells with no surface, chosen from four or five for a low energy and no strong Bragg peak, though so small a cell can be partly ordered or demixed. Learned potentials quenched them from the melt (PET-MAD-S 1.6 at about 300 K/ps), with springs to keep hot anions from pairing. The learned PET-MAD-S 1.6 annealed each briefly and kept whichever of 520 or more local disturbances, swaps of unlike atoms among them, lowered it, and r²SCAN relaxed it to about zero stress. Such a glass can still settle further, and a deposited film can be more porous, less pure or crystalline.", "atoms_in_a_cell": {"N": 36, "W": 72}, "in_r²SCAN_without_spin": {"density_g_cm3": 16.05, "one_cell's_rough_bulk_modulus_GPa": 280, "states_at_the_Fermi_level_per_eV_and_atom": 0.44, "mean_Bader_charges_e": {"N": -1.51, "W": 0.76}}}, "over_the_hops": {"on_W_sites": {"substitution_energy_eV": {"count": 4, "mean": {"r²SCAN": -0.57, "PBEsol": -0.43, "RPBE": -0.53}, "r²SCAN's_range": [-0.96, 0.0], "r²SCAN's_standard_error": 0.21, "methods'_agreement_beyond_0.05_eV": {"on_each_member's_sign": {"agree": 3, "disagree": 0, "too_close_to_tell": 1}, "on_each_pair's_order": {"agree": 6, "disagree": 0}}}, "binding_to_the_vacancy_eV": {"count": 4, "mean": {"r²SCAN": 0.01, "PBEsol": 0.02, "RPBE": 0.03}, "r²SCAN's_range": [-0.32, 0.21], "r²SCAN's_standard_error": 0.12, "methods'_agreement_beyond_0.05_eV": {"on_each_member's_sign": {"agree": 3, "disagree": 0, "too_close_to_tell": 1}, "on_each_pair's_order": {"agree": 5, "disagree": 0, "too_close_to_tell": 1}}}, "barrier_eV": {"count": 3, "mean": {"r²SCAN": 1.64, "PBEsol": 1.6, "RPBE": 1.61}, "r²SCAN's_range": [1.36, 2.06], "r²SCAN's_standard_error": 0.21, "methods'_agreement_beyond_0.05_eV": {"on_each_member's_sign": {"agree": 3, "disagree": 0}, "on_each_pair's_order": {"agree": 3, "disagree": 0}}}, "activation_over_the_host's_own_atom_eV": {"count": 3, "mean": {"r²SCAN": -0.01, "PBEsol": -0.01, "RPBE": -0.02}, "r²SCAN's_range": [-0.89, 0.45], "r²SCAN's_standard_error": 0.44, "methods'_agreement_beyond_0.05_eV": {"on_each_member's_sign": {"agree": 3, "disagree": 0}, "on_each_pair's_order": {"agree": 2, "disagree": 0, "too_close_to_tell": 1}}}}}, "hops": [{"hop": 1, "cell": 1, "between_sites_of": "W", "barrier_eV": {"r²SCAN": 1.36, "PBEsol": 1.24, "RPBE": 1.26}, "end_over_start_eV": {"r²SCAN": 0.43, "PBEsol": 0.45, "RPBE": 0.53}, "substitution_energy_eV": {"r²SCAN": -0.71, "PBEsol": -0.65, "RPBE": -0.7}, "binding_to_the_vacancy_eV": {"r²SCAN": -0.32, "PBEsol": -0.38, "RPBE": -0.28}, "activation_over_the_host's_own_atom_eV": {"r²SCAN": 0.4, "PBEsol": 0.47, "RPBE": 0.31}, "barrier_of_the_host's_own_atom_eV": {"r²SCAN": 1.28, "PBEsol": 1.15, "RPBE": 1.23}, "vacancy's_formation_energy_with_no_guest_eV": {"r²SCAN": 0.19, "PBEsol": 0.34, "RPBE": 0.08}, "log10_of_the_hop's_rate_per_s": {"100 °C": {"r²SCAN": -5.4, "PBEsol": -3.9, "RPBE": -4.1, "spread": 1.5}, "400 °C": {"r²SCAN": 3.0, "PBEsol": 3.8, "RPBE": 3.7, "spread": 0.8}}, "in_r²SCAN": {"with_no_vacancy": {"distance_from_the_site_Å": 0.5, "neighbours": {"N": {"count": 1, "shortest_Å": 2.41, "mean_Å": 2.41}, "W": {"count": 11, "shortest_Å": 2.56, "mean_Å": 2.85}}, "charge_e": -1.03, "volume_Å³": 17.4, "moment_μB": 0.0}, "at_the_start": {"neighbours": {"N": {"count": 1, "shortest_Å": 2.45, "mean_Å": 2.45}, "W": {"count": 10, "shortest_Å": 2.52, "mean_Å": 2.91}}, "charge_e": -0.86, "volume_Å³": 19.3, "moment_μB": 0.0, "atoms_near": "N -0.92 1.25 1.90; W 0.59 -1.69 -1.76; W -0.04 -0.54 2.50; W 2.34 0.86 -0.80; N -0.93 -0.45 -2.47; W -2.08 1.03 -1.38; W 0.94 2.15 1.45; W 0.24 2.63 -1.04; W 1.23 -2.50 1.10; W 2.72 -0.39 1.55; N -1.97 -1.35 2.39; W -1.70 2.88 0.86; W -2.84 0.42 1.94; W 0.68 0.67 -3.37"}, "at_the_top": {"neighbours": {"N": {"count": 1, "shortest_Å": 2.46, "mean_Å": 2.46}, "W": {"count": 8, "shortest_Å": 2.48, "mean_Å": 2.83}}, "charge_e": -0.81, "volume_Å³": 20.7, "moment_μB": 0.0, "atoms_near": "N -0.16 0.42 -2.42; W 1.45 -0.81 -1.85; W 0.79 0.37 2.44; W -1.37 1.91 -1.35; N -1.17 -0.47 2.45; W 2.07 -1.59 1.10; N -0.08 2.14 1.89; W 0.13 -2.79 -0.66; W -1.64 -1.04 -2.13; W -1.99 1.29 1.89; N -1.93 -2.46 -0.79; W 2.88 1.44 -0.63"}, "moving_most_across_the_top": "the guest", "at_the_end": {"neighbours": {"N": {"count": 2, "shortest_Å": 2.05, "mean_Å": 2.15}, "W": {"count": 8, "shortest_Å": 2.59, "mean_Å": 2.85}}, "charge_e": -0.6, "volume_Å³": 20.3, "moment_μB": 0.0}, "jump_Å": 2.15, "neighbours_left_behind": 6, "other_atoms_that_moved_over_1_Å": [], "band": [[0.0, 0.0], [0.2, 0.21], [0.7, 0.89], [1.1, 1.33], [1.6, 1.06], [2.0, 0.61], [2.1, 0.44]], "moved_with_spin": false, "rise_in_the_cell's_pressure_from_start_to_top_GPa": -0.25, "estimated_change_at_a_relaxed_volume_eV": {"barrier": -0.02}}}, {"hop": 2, "cell": 1, "between_sites_of": "W", "no_barrier": "From both sites the guest relaxed to within 1 Å of one place, so it makes no hop between them.", "substitution_energy_eV": {"r²SCAN": -0.63, "PBEsol": -0.54, "RPBE": -0.56}, "binding_to_the_vacancy_eV": {"r²SCAN": 0.02, "PBEsol": -0.02, "RPBE": 0.03}, "barrier_of_the_host's_own_atom_eV": {"r²SCAN": 1.79, "PBEsol": 1.6, "RPBE": 1.62}, "vacancy's_formation_energy_with_no_guest_eV": {"r²SCAN": 1.09, "PBEsol": 1.42, "RPBE": 1.06}, "in_r²SCAN": {"with_no_vacancy": {"distance_from_the_site_Å": 0.2, "neighbours": {"W": {"count": 12, "shortest_Å": 2.59, "mean_Å": 2.89}}, "charge_e": -1.28, "volume_Å³": 19.3, "moment_μB": 0.0}, "at_the_start": {"neighbours": {"W": {"count": 11, "shortest_Å": 2.52, "mean_Å": 2.89}}, "charge_e": -1.24, "volume_Å³": 21.0, "moment_μB": 0.0, "atoms_near": "W -1.78 1.49 0.98; W 2.02 -1.12 -1.30; W 2.35 0.28 1.34; W -2.12 -1.46 1.01; W 0.66 -2.40 1.37; W 0.83 1.18 -2.46; W -0.46 -0.21 2.87; W -0.36 -2.72 -1.10; W 0.61 2.20 2.09; W 0.17 3.12 -0.42; W -0.77 -0.79 -3.11; N 2.02 2.50 -1.16; N -1.01 -2.29 2.56"}}}, {"hop": 3, "cell": 2, "between_sites_of": "W", "barrier_eV": {"r²SCAN": 2.06, "PBEsol": 2.15, "RPBE": 2.0}, "end_over_start_eV": {"r²SCAN": 1.14, "PBEsol": 1.32, "RPBE": 1.29}, "substitution_energy_eV": {"r²SCAN": 0.0, "PBEsol": 0.27, "RPBE": 0.0}, "binding_to_the_vacancy_eV": {"r²SCAN": 0.21, "PBEsol": 0.34, "RPBE": 0.19}, "activation_over_the_host's_own_atom_eV": {"r²SCAN": -0.89, "PBEsol": -0.98, "RPBE": -0.84}, "barrier_of_the_host's_own_atom_eV": {"r²SCAN": 2.74, "PBEsol": 2.79, "RPBE": 2.66}, "vacancy's_formation_energy_with_no_guest_eV": {"PBEsol": 0.62, "RPBE": 0.01}, "log10_of_the_hop's_rate_per_s": {"100 °C": {"r²SCAN": -14.9, "PBEsol": -16.2, "RPBE": -14.2, "spread": 2.0}, "400 °C": {"r²SCAN": -2.2, "PBEsol": -3.0, "RPBE": -1.9, "spread": 1.1}}, "in_r²SCAN": {"with_no_vacancy": {"distance_from_the_site_Å": 0.4, "neighbours": {"N": {"count": 1, "shortest_Å": 2.04, "mean_Å": 2.04}, "W": {"count": 11, "shortest_Å": 2.73, "mean_Å": 2.93}}, "charge_e": -0.86, "volume_Å³": 19.4, "moment_μB": 0.0}, "at_the_start": {"neighbours": {"N": {"count": 1, "shortest_Å": 2.09, "mean_Å": 2.09}, "W": {"count": 10, "shortest_Å": 2.71, "mean_Å": 2.89}}, "charge_e": -0.88, "volume_Å³": 20.4, "moment_μB": 0.0, "atoms_near": "N -0.89 0.25 -1.88; W 2.12 0.95 1.41; W 1.39 -1.87 1.41; W -0.31 2.40 1.32; W 2.42 -0.92 -0.98; W -1.58 2.00 -1.14; W -0.19 -1.50 -2.45; W 0.08 0.22 2.93; N -0.29 -1.72 2.44; W 1.38 2.55 -0.92; W -2.63 0.29 1.50; W 0.79 1.06 -3.02; N 1.90 -2.86 -0.29; N -3.20 1.56 0.00"}, "at_the_top": {"neighbours": {"N": {"count": 3, "shortest_Å": 2.04, "mean_Å": 2.26}, "W": {"count": 6, "shortest_Å": 2.6, "mean_Å": 2.75}}, "charge_e": -0.22, "volume_Å³": 18.2, "moment_μB": 0.0, "atoms_near": "N -1.27 -1.46 0.63; N 1.77 1.12 -0.90; N -0.44 -1.35 -2.03; W 1.28 -0.25 -2.25; W 0.40 -2.51 -0.65; W 0.27 2.57 -0.48; W -0.66 -0.88 2.40; W -1.19 1.69 1.81; N -2.78 0.61 0.55; N 1.12 -0.14 2.78; W 2.76 -0.39 1.67; N -1.64 2.90 0.10; N -2.47 1.23 -2.25; N 3.27 -1.41 -0.05"}, "moving_most_across_the_top": "the guest", "at_the_end": {"neighbours": {"N": {"count": 4, "shortest_Å": 2.02, "mean_Å": 2.09}, "W": {"count": 9, "shortest_Å": 2.8, "mean_Å": 3.03}}, "charge_e": 0.36, "volume_Å³": 16.5, "moment_μB": 0.0}, "jump_Å": 3.18, "neighbours_left_behind": 8, "other_atoms_that_moved_over_1_Å": ["N 1.5", "W 1.0"], "band": [[0.0, 0.0], [0.1, 0.12], [0.1, 0.12], [0.0, 0.0], [0.7, 0.79], [0.8, 0.56], [1.0, 1.19], [1.6, 1.73], [2.0, 2.11], [2.5, 0.97], [3.2, 1.24]], "band's_warnings": ["neb_end_point"], "moved_with_spin": false, "rise_in_the_cell's_pressure_from_start_to_top_GPa": 0.1, "estimated_change_at_a_relaxed_volume_eV": {"barrier": 0.0}}, "notes_on_the_results": {"doubts": ["At the end, a host atom lies over 1 Å from its place in the hop of the host's own atom."]}}, {"hop": 4, "cell": 3, "between_sites_of": "W", "doubts": ["Some of these results are doubtful; see the notes after them."], "barrier_eV": {"r²SCAN": 1.52, "PBEsol": 1.4, "RPBE": 1.56}, "end_over_start_eV": {"r²SCAN": 1.52, "PBEsol": 1.4, "RPBE": 1.56}, "substitution_energy_eV": {"r²SCAN": -0.96, "PBEsol": -0.78, "RPBE": -0.85}, "binding_to_the_vacancy_eV": {"r²SCAN": 0.14, "PBEsol": 0.12, "RPBE": 0.18}, "activation_over_the_host's_own_atom_eV": {"r²SCAN": 0.45, "PBEsol": 0.5, "RPBE": 0.48}, "barrier_of_the_host's_own_atom_eV": {"r²SCAN": 0.93, "PBEsol": 0.78, "RPBE": 0.89}, "vacancy's_formation_energy_with_no_guest_eV": {"PBEsol": 1.9, "RPBE": 1.42}, "log10_of_the_hop's_rate_per_s": {"100 °C": {"r²SCAN": -7.6, "PBEsol": -6.1, "RPBE": -8.1, "spread": 2.0}, "400 °C": {"r²SCAN": 1.8, "PBEsol": 2.6, "RPBE": 1.5, "spread": 1.1}}, "in_r²SCAN": {"with_no_vacancy": {"distance_from_the_site_Å": 0.2, "neighbours": {"W": {"count": 11, "shortest_Å": 2.62, "mean_Å": 2.84}}, "charge_e": -1.25, "volume_Å³": 19.7, "moment_μB": 0.0}, "at_the_start": {"neighbours": {"W": {"count": 9, "shortest_Å": 2.55, "mean_Å": 2.79}}, "charge_e": -1.26, "volume_Å³": 21.4, "moment_μB": 0.0}, "at_the_top": {"neighbours": {"N": {"count": 2, "shortest_Å": 2.03, "mean_Å": 2.16}, "W": {"count": 9, "shortest_Å": 2.61, "mean_Å": 2.9}}, "charge_e": -0.53, "volume_Å³": 19.3, "moment_μB": 0.0, "atoms_near": "N -0.80 1.81 -0.46; N -2.19 -0.54 -0.35; W 0.07 -1.15 2.34; W 0.84 -1.35 -2.16; W 1.96 0.97 -1.67; W -1.43 -2.41 0.20; W 0.57 1.61 2.32; W 1.28 -2.62 0.37; W -2.44 -0.08 1.65; W -2.60 1.31 -1.24; W -1.88 2.49 1.14; N 1.93 2.71 -0.53; N -0.51 -0.72 -3.27; N 0.52 1.70 -3.02"}, "moving_most_across_the_top": "N, 5.0 Å from the guest", "at_the_end": {"neighbours": {"N": {"count": 2, "shortest_Å": 2.03, "mean_Å": 2.16}, "W": {"count": 9, "shortest_Å": 2.61, "mean_Å": 2.9}}, "charge_e": -0.53, "volume_Å³": 19.3, "moment_μB": 0.0}, "jump_Å": 2.08, "neighbours_left_behind": 4, "other_atoms_that_moved_over_1_Å": [], "band": [[0.0, 0.0], [0.1, -0.03], [0.0, 0.02], [0.1, 0.07], [0.1, 0.37], [0.2, 0.54], [0.9, 1.45], [1.5], [1.8, 1.48], [1.8, 1.5], [2.1, 1.55]], "band's_warnings": ["barrier_unreliable", "neb_end_point"], "moved_with_spin": false, "rise_in_the_cell's_pressure_from_start_to_top_GPa": -0.13, "estimated_change_at_a_relaxed_volume_eV": {"barrier": 0.0}}, "notes_on_the_results": {"doubts": ["The end lies under 0.05 eV below the top, on the band or in the single points, so the guest may fall straight back."]}}], "run_times": ["r²SCAN relaxations and elastic bands in our DFT code, for a hop into a vacancy, 8 runs (107 atoms): 28 to 108 s each on one H200.", "searches for lower electronic states, and single points in r²SCAN, PBEsol and RPBE, in our DFT code, 15 runs (107 to 108 atoms): 35 to 120 s each on one H200.", "a search for paths on the learned potential PET-MAD-S 1.6, 4 runs (107 atoms): 154 to 579 s each on 4 vCPUs (AMD EPYC, Intel Xeon).", "r²SCAN relaxations in our DFT code, of a guest on the host's site, 4 runs (108 atoms): 161 to 237 s each on 8 vCPUs (AMD EPYC).", "r²SCAN relaxation of an element's crystal in our DFT code, 2 runs (1 atoms): 9 to 20 s each on 8 vCPUs (AMD EPYC).", "PBEsol relaxation of an element's crystal in our DFT code, 2 runs (1 atoms): 7 to 20 s each on 8 vCPUs (AMD EPYC).", "RPBE relaxation of an element's crystal in our DFT code, 2 runs (1 atoms): 7 to 13 s each on 8 vCPUs (AMD EPYC)."]}